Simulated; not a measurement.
{"formula": "ErYO2Te", "space_group": "P2_1/m", "property": "Bader charges", "method": {"name": "r²SCAN, with Bader's analysis of the density", "program": "our DFT code", "known_error": "In our tests on ten compounds of lanthanides with 4f in the core, our DFT code's charge on the lanthanide was 0.03 to 0.08 e higher than VASP's, and no other element's differed by more."}, "notes": ["A Bader charge is not an oxidation state: in a salt it's usually smaller, and in an alloy it also counts how the atoms share the space.", "Our own script averages the atoms' charges, and gives any maximum of the density on a bond between two like atoms of a non-metal or metalloid to those atoms.", "The values leave out spin–orbit coupling.", "The remaining notes are on the crystal's structure and ground state.", "Er is calculated as trivalent, with its 4f electrons held in the core, so their moment and levels are left out. Its PAW file is pslibrary's, regenerated with an added f projector that was set by agreement with VASP.", "The gap in r²SCAN is usually too narrow, but the 4f levels that are left out, above all Pr's and Tb's, can really lie inside a wide gap, and make the real one narrower still.", "The ground state's values with spin–orbit coupling are our DFT code's without it, plus the changes that VASP finds in r²SCAN, since our DFT code can't add it with our PAW files that hold 4f electrons in the core."], "structure": {"cell": {"a": 6.731, "b": 4.039, "c": 7.671, "beta": 106.59}, "sites": [["Er", "2e", 0.1595, 0.25, 0.4115], ["Y", "2e", 0.1684, 0.25, 0.922], ["O", "2e", 0.9812, 0.25, 0.1242], ["O", "2e", 0.9911, 0.25, 0.619], ["Te", "2e", 0.5469, 0.25, 0.7575]], "relaxed_in": "r²SCAN", "starting_structure": "a calculated one from the Alexandria database"}, "values": {"mean_charges_e": {"Er": 2.08, "Y": 2.13, "O": -1.43, "Te": -1.36}, "mean_basin_volumes_Å3": {"Er": 14.4, "Y": 13.9, "O": 13.9, "Te": 43.9}}, "ground_state": {"method": "r²SCAN", "program": "our DFT code", "energy_above_hull_meV_per_atom": 0, "magnetic_order_without_4f_moments": "none"}, "repeats": [{"of": "Bader's analysis", "report": ["The program critic2 divided VASP's r²SCAN density of our DFT code's structure among the atoms by Bader's method.", "Bader charges, in e, as each element's mean: Er +2.01, Y +2.13, O −1.40 and Te −1.34.", "The f projector that our DFT code uses for Er was set by agreement with VASP, so the two codes aren't wholly independent here."]}], "run_times": {"this_property": ["Our DFT code, r²SCAN single point with Bader charges (10 atoms, 200 k-points): 31 s on 4 vCPUs (Intel Xeon)."]}}